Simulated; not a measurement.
{"formula": "AgBiGe2Se6", "space_group": "C2/c", "property": "electric field gradients and quadrupole couplings", "method": {"name": "r²SCAN+rVV10", "program": "dft", "known_error": "In our tests on 74 crystals, 83 quadrupole couplings of various elements lay typically 10% from the measured ones, and within 25% four times in five, though small ones can be far off."}, "notes": ["The gradients are for atoms at rest. Vzz is the tensor's principal value of largest size. A coupling is the size of eQVzz/h, for the isotope's tabulated quadrupole moment Q (Stone, IAEA, INDC(NDS)-0833, 2021, and for Bi arXiv:2503.19488). A site's number counts its element's sites in the structure's order. The gradients are calculated with harder PAW data than usual, which can change the gradients at elements other than Bi by about a tenth.", "Spin–orbit coupling is left out, which can move the gradients at and beside Bi. In our tests it moved some heavy elements' by next to nothing, and Bi's in Bi₂Se₃ by over half.", "The remaining notes are on the crystal's structure and ground state.", "r²SCAN+rVV10 puts Cu's and Ag's filled d levels too high, so such a compound's gap is typically 0.6 to 1.1 eV too narrow, and can close.", "With spin–orbit coupling a gap in r²SCAN+rVV10 is usually too narrow, so it needn't be nearer the real one than the gap without."], "caution": "The crystal's structure or ground state is in some doubt; see the notes after the results.", "structure": {"cell": {"a": 13.317, "b": 12.212, "c": 6.807, "beta": 106.24}, "sites": [["Ag", "4e", 0, 0.2058, 0.25], ["Bi", "4e", 0, 0.6215, 0.25], ["Ge", "8f", 0.1998, 0.0761, 0.7651], ["Se", "8f", 0.1166, 0.4178, 0.1758], ["Se", "8f", 0.1308, 0.0776, 0.0525], ["Se", "8f", 0.1394, 0.2424, 0.596]], "relaxed_in": "r²SCAN+rVV10", "starting_structure": "a calculated one from the Alexandria database"}, "values": {"sites": {"Ag": {"Vzz_1e21_V_per_m2": -14.5, "asymmetry": 0.31}, "Bi": {"Vzz_1e21_V_per_m2": -5.06, "asymmetry": 0.29, "Vzz_axis": "at 43° to its shortest bond (to Se)", "isotope": "209Bi", "quadrupole_coupling_size_MHz": 51.7, "highest_NQR_line_MHz": 8.55}, "Ge": {"Vzz_1e21_V_per_m2": -1.79, "asymmetry": 0.68, "isotope": "73Ge", "quadrupole_coupling_size_MHz": 8.48, "highest_NQR_line_MHz": 1.36}, "Se1": {"Vzz_1e21_V_per_m2": 28.5, "asymmetry": 0.49}, "Se2": {"Vzz_1e21_V_per_m2": -43.9, "asymmetry": 0.41}, "Se3": {"Vzz_1e21_V_per_m2": 28.9, "asymmetry": 0.64}}}, "ground_state": {"method": "r²SCAN+rVV10", "program": "dft", "energy_above_hull_meV_per_atom": 61, "magnetic_order": "none"}, "notes_on_the_results": {"notes": ["By Löwdin's projections, Bi's p orbital along the axis of Vzz holds 0.76 electrons, and the two across it 0.76 each on average. These counts move charge from anions to cations, so they compare only between sites with like neighbours, and to about 0.03 electron. In our tests an imbalance of under 0.2 electron followed the gradient poorly.", "The remaining notes are on the crystal's structure and ground state.", "The ground state's band edges weren't searched for again with spin–orbit coupling, so its gap with that may be too wide."]}, "run_times": {"this_property": ["r²SCAN+rVV10 single point with electric field gradients (20 atoms, 75 k-points, 800 eV cutoff): 56 s on 16 vCPUs (Intel Xeon).", "r²SCAN+rVV10 single point (20 atoms, 75 k-points): 37 s on 16 vCPUs (Intel Xeon).", "Together these used 25 vCPU-minutes."]}}